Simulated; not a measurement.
{"formula": "PdPb2", "space_group": "I4/mcm", "property": "relaxed structure and ground state", "method": {"name": "r²SCAN", "program": "dft", "spin_orbit_shift_from": {"band gap": "r²SCAN+SOC", "formation energy": "r²SCAN+SOC"}, "in_general": "The crystal is relaxed with density functional theory in a plane-wave PAW code, using r²SCAN, a meta-GGA functional, with spin. DFT starts from a learned potential's guess (PET-MAD or PET-OMat) where that lies near the starting structure, and from the starting structure too where the guess goes far. A few collinear magnetic orders are tried wherever a moment survives, and the relaxation keeps the starting symmetry unless such an order lowers it. All this is at 0 K, for perfectly ordered crystals, without zero-point energy, spin–orbit coupling, a Hubbard U or long-range dispersion forces."}, "values": {"volume_Å3_per_atom": 23.63, "density_g_per_cm3": 12.2, "formation_energy_eV_per_atom": -0.218, "cohesive_energy_eV_per_atom": 3.46, "band_gap_eV": 0.0, "formation_energy_with_spin_orbit_eV_per_atom": -0.19, "band_gap_with_spin_orbit_eV": 0.0, "magnetic_order": "none"}, "structure": {"cell": {"a": 6.928, "c": 5.908}, "sites": [["Pd", "4a", 0, 0, 0.25], ["Pb", "8h", 0.1637, 0.6637, 0]], "relaxed_in": "r²SCAN", "starting_structure": "a measured one from the Crystallography Open Database", "before_relaxation": {"space_group": "I4/mcm", "cell": {"a": 6.865, "c": 5.844}, "sites": [["Pd", "4a", 0, 0, 0.25], ["Pb", "8h", 0.1636, 0.6636, 0]]}}, "measured": ["Measured at an unlisted temperature: a = 6.865 Å and c = 5.844 Å (Havinga et al., Journal of the Less-Common Metals 27, 169, 1972; COD 1524520). The relaxed volume is 3.0% larger. In the measured cell, the relaxed fractional coordinates put every atom within 0.01 Å of its measured place."], "notes_on_the_results": {"notes": ["Relaxed PdPb₂: space group I4/mcm, 6 atoms in the primitive cell, 23.63 Å³ per atom, 12.20 g/cm³", "Neighbours: Pd has 2 Pd at 2.95 Å and 8 Pb at 2.98 Å. Pb has 4 Pd at 2.98 Å and 11 Pb at 3.21 to 3.72 Å.", "Formation energy: −0.218 eV per atom, from fcc Pd (space group Fm-3m, ferromagnetic in r²SCAN, unlike the real metal; the moments lower it by about 10 meV per atom) and fcc Pb (space group Fm-3m).", "Magnetism: no moments. No lower state came from starting with parallel or opposed spins.", "Band gap (r²SCAN): none, so it is a metal. The density of states at the Fermi level, averaged over about 0.1 eV, is 0.50 per eV per atom.", "In r²SCAN it is a metal with spin–orbit coupling and without it. The coupling raises the density of states at the Fermi level by 0.01 per eV per atom, to 0.51.", "In r²SCAN the coupling raises the formation energy by 0.028 eV per atom, to −0.190."]}, "run_times": {"this_calculation": ["r²SCAN single point, 10 runs: from 7 s (6 atoms, 6×6×6 k-mesh, light settings) to 16 s (12 atoms, 108 k-points, spin-polarised, light settings) on 4 vCPUs (AMD EPYC), summing to 1.9 min.", "r²SCAN single point (12 atoms, 108 k-points, spin-polarised, light settings): 13 s on 16 vCPUs (AMD EPYC).", "r²SCAN relaxation (6 atoms, 256 k-points, 4 steps): 11 s on 4 vCPUs (AMD EPYC).", "r²SCAN single point with band energies (6 atoms, 7×7×7 k-mesh, bands at 150 k-points): 17 s on 4 vCPUs (AMD EPYC).", "r²SCAN single point with density of states (6 atoms, 5×5×5 k-mesh, 10×10×10 k-mesh for the density of states): 11 s on 4 vCPUs (AMD EPYC).", "r²SCAN+SOC single point with density of states (6 atoms, 5×5×5 k-mesh, 10×10×10 k-mesh for the density of states): 13 s on 16 vCPUs (AMD EPYC).", "Together these used 17 vCPU-minutes."]}}